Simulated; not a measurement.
{"formula": "PtO2", "space_group": "P4_2/mnm", "property": "plasma frequency and Fermi velocity", "method": {"name": "r²SCAN", "program": "The DFT code and BoltzTraP2 26.3.1", "known_error": "In our tests on 28 metals, its plasma frequencies missed the measured ones by 13% in the median and were mostly too high, most of all in the magnets Fe and FeSn, at 1.7 and 2.6 times the measured."}, "notes": ["BoltzTraP2 interpolated the bands from 288 irreducible k-points. The sums over the Fermi surface are at 300 K, without spin–orbit coupling. The plasma frequency is Drude's, unscreened. All electrons are taken to have one mean free path λ, which isn't calculated. Correlations that make electrons heavier are left out.", "The remaining notes are on the crystal's structure and ground state.", "A real form can lie above another if it is made at high pressure or temperature. DFT can also misrank two forms, as r²SCAN puts rutile above anatase, and hcp Co above bcc."], "values": {"plasma_frequency_eV": 1.84, "rms_fermi_velocity_1e5_m_per_s": 2.21, "resistivity_times_mean_free_path_1e-16_ohm_m2": 36.6, "lowest_plasma_frequency_eV": 1.79, "highest_plasma_frequency_eV": 1.87, "resistivity_times_mean_free_path_along_best_axis_1e-16_ohm_m2": 36.0, "resistivity_times_mean_free_path_along_worst_axis_1e-16_ohm_m2": 37.8}, "structure": {"cell": {"a": 4.537, "c": 3.175}, "sites": [["Pt", "2a", 0, 0, 0], ["O", "4f", 0.3091, 0.3091, 0]], "relaxed_in": "r²SCAN", "starting_structure": "a calculated one from the Materials Project"}, "ground_state": {"method": "r²SCAN", "program": "dft", "energy_above_hull_meV_per_atom": 38, "magnetic_order": "none"}, "notes_on_the_results": {"notes": ["The plasma frequency is 1.87 eV in the ab plane and 1.79 along c, with a root mean square of 1.84.", "The resistivity times λ is 36.0 × 10⁻¹⁶ Ω m² in the ab plane and 37.8 along c, with a harmonic mean of 36.6.", "The remaining notes are on the crystal's structure and ground state.", "The crystal lies 38 meV per atom above another structure of this formula, a measured one (COD 1530633) in space group Pnnm.", "Spin–orbit coupling takes the ground state's density of states at the Fermi level from 0.27 to 0.20 per eV per atom."]}, "run_times": {"this_property": ["r²SCAN single point with band energies, 3 runs (6 atoms, 648 k-points): from 8 s (bands at 117 k-points) to 11 s (bands at 320 k-points) on 4 vCPUs (AMD EPYC), summing to 27 s.", "BoltzTraP2, band interpolation and Boltzmann transport, 2 runs (6 atoms, 4 bands): 3 s (117 irreducible k-points) and 3 s (288 irreducible k-points) on 4 vCPUs (Intel Xeon).", "Together these used 2.2 vCPU-minutes."]}}